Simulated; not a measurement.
{"formula": "NaBa4CuO4(CO3)2", "space_group": "I-42m", "property": "quasiparticle band gap", "method": {"name": "G₀W₀ from r²SCAN with the DFT code's correction for the incomplete basis, without phonons or spin–orbit coupling, but for the values that name the coupling", "program": "The DFT code, with the basis correction from", "known_error": "In our tests on 40 compounds of Cu, G₀W₀ from r²SCAN with the basis correction and the self-energy's diagonal alone missed 26 measured band gaps by 0.3 eV on average (by 14% in the median) and by 0.8 at worst, and was too wide in 6 and too narrow in 20. It lay from 0.19 eV below to 0.78 eV above the 14 measured optical gaps, which excitons can lower, and differed from them by 7% in the median. Spin–orbit coupling was included in those tests."}, "notes": ["For the gap with spin–orbit coupling, each band edge is moved as the coupling moves it in r²SCAN.", "Excitons absorb light below this gap: by some tens of meV in a covalent semiconductor, by up to several tenths of an eV in an oxide, and by 1 to 4 eV where molecular ions or separate groups, such as NO₂⁻ or VO₄³⁻, hold them.", "Coordinates of k are in the reciprocal axes of the conventional cell."], "structure": {"cell": {"a": 5.826, "c": 15.427}, "sites": [["Na", "2a", 0, 0, 0], ["Ba", "8h", 0, 0.5, 0.1173], ["Cu", "2b", 0, 0, 0.5], ["C", "4e", 0, 0, 0.2322], ["O", "4e", 0, 0, 0.148], ["O", "8i", 0.1367, 0.1367, 0.2722], ["O", "8i", 0.2229, 0.2229, 0.5024]], "relaxed_in": "r²SCAN", "starting_structure": "a calculated one from the Materials Project"}, "values": {"band_gap_eV": 3.12, "gap_type": "indirect", "valence_top_at": "zone-boundary point k = (0, 0, 1)", "conduction_bottom_at": "zone-boundary point k = (0.5, 0.5, 0.5)", "least_direct_gap_eV": 3.89, "least_direct_gap_at": "near k = (0.2, 0.2, 1)", "numerical_error_eV": 0.25, "quasiparticle_weight_at_valence_top": 0.73, "quasiparticle_weight_at_conduction_bottom": 0.74, "gap_between_the_same_states_in_r²SCAN_eV": 1.53, "gap_between_the_same_states_with_bare_exchange_eV": 10.8, "band_gap_with_spin_orbit_eV": 3.13, "least_direct_gap_with_spin_orbit_eV": 3.87}, "ground_state": {"method": "r²SCAN", "program": "dft", "energy_above_hull_meV_per_atom": 0, "band_gap_eV": 1.53, "magnetic_order": "none"}, "notes_on_the_results": {"notes": ["On 32 k-points, with the screening and the empty bands cut off at 100 eV, G₀W₀'s gap is an unconverged 3.42 eV between the final edge states. Extrapolating the mesh, from 16 and 32 points, changes that by −0.02 eV. The DFT code's own correction for the incomplete basis, taken from two further runs on that finer mesh, one without it and one with it and with the program's own choice of bands and screening cutoff, changes it by −0.27 eV. An edge lies between the mesh's points, where the correction is interpolated. The numerical error is about ±0.25 eV, mostly from the basis. The basis's share of that error isn't measured for this crystal, but is taken as 40% of the correction, and at least 0.25 eV.", "G₀W₀ more than doubles r²SCAN's gap, so it depends more than usual on that start. In our tests on 14 such crystals (with an extrapolated basis), a start from HSE06 gave 0.1 to 1.3 eV more, with a median of 0.45.", "The compact d levels of Cu converge very slowly with the basis in GW, so where they form a band edge, the gap rests on the DFT code's correction for that basis, and may be off by a few tenths of an eV.", "Spin–orbit coupling changes r²SCAN's gap by under 0.02 eV.", "As is usual, this G₀W₀ takes only the self-energy's diagonal, and linearises the quasiparticle equation. The weights Z are from the runs without the basis correction.", "The DFT code gives the quasiparticle levels and their correction for the basis, and our own scripts extrapolate them in k-points and interpolate them onto a denser mesh of k-points."]}, "run_times": {"this_property": ["G₀W₀@r²SCAN quasiparticle energies with their ground state (18 atoms, 16 k-points, 662 bands, 100 eV screening cutoff): 45 s on 4 vCPUs (AMD EPYC).", "G₀W₀@r²SCAN quasiparticle energies with their ground state (18 atoms, 32 k-points, 662 bands, 100 eV screening cutoff): 26 s on 16 vCPUs (AMD EPYC).", "r²SCAN single point with band energies (18 atoms, 32 k-points, bands at 5 k-points): 13 s on 4 vCPUs (AMD EPYC).", "G₀W₀@r²SCAN quasiparticle energies without the basis correction, with their ground state (18 atoms, 32 k-points, 662 bands, 100 eV screening cutoff): 1.8 min on 4 vCPUs (Intel Xeon).", "G₀W₀@r²SCAN quasiparticle energies with the basis correction, with their ground state (18 atoms, 32 k-points, 403 bands, 100 eV screening cutoff): 1.7 min on 4 vCPUs (Intel Xeon).", "r²SCAN+SOC single point with band energies (18 atoms, 32 k-points, with a search for the band edges over many further k-points): 27 s on 16 vCPUs (AMD EPYC).", "Together these used 32 vCPU-minutes."]}}